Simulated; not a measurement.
{"step": "TaNBr4* → TaNBr3* + Br*", "face": "ε-TaN(10-11)", "about": "Part of a network of reactions for the thermal atomic layer deposition of TaN on itself. The slab was cut from the crystal at rev-vdW-DF2's lattice (a = 5.210, c = 2.913 Å), and is 9.2 Å thick, with its lowest 58% of atoms held and N outermost. In rev-vdW-DF2 it had the lowest surface energy of 12 endings with the film's own formula, of 4 low-index faces that aren't polar, each in its smallest cell. In rev-vdW-DF2's tests of this slab with Cl, CO and an adatom, a finer k-mesh than the energies' moved an energy of adsorption by up to 0.02 eV (0.7%), a wider cell (where the site was the same) by 0.006 eV (0.3%), and more held layers by 0.03 eV (1.1%), where the percentages are of those energies' mean size. Vibrations are taken on a rigid slab, so by the reduced mass the stretch of a bond to one of its N, other than H's, can be a quarter or more too low. The film is taken to be this form of the crystal, though it may grow in another, or be amorphous.", "method": "Plane-wave PAW DFT in our DFT code. rev-vdW-DF2 made the structures and vibrations, from starts that learned potentials proposed, and r²SCAN+rVV10, optB88-vdW and RPBE are single points on those structures. optB88-vdW is close kin to rev-vdW-DF2, so their agreement shows little, and RPBE has no dispersion, so it binds large fragments too weakly. A star marks what is adsorbed. Each fragment is alone in its cell on a clean face, where a film that grows is crowded and rough. Energies are electronic, with no zero-point energy unless they say so. The slab is Ta48N48, with its lowest 56 atoms held, in a cell of 1.12 nm² by 27.5 Å, with a dipole correction. Its k-mesh is 2×2 shifted for structures and 3×3 shifted for energies, which are extrapolated from a Gaussian smearing of 0.2 eV. Each energy had a search for lower electronic states. rev-vdW-DF2's also tested for a magnet, and the other methods have spin only where it found one. Wavenumbers are with the slab held still, so by the reduced mass the stretch of a bond to one of its atoms is too low, by up to about half where that atom is much the lighter. Reactants and products are each at their lowest found, and apart, from runs that aren't among those timed here. Atoms count as bonded within 1.22 times the sum of their covalent radii plus 0.1 Å, and hollows of different stacking aren't told apart.", "search": "The learned potential PET-MAD began 18 scans and 40 guesses with the bonds half made, and refined the lowest, which it also tried at 24 other places. Another learned potential climbed from 32 copies of the lowest tops. DFT tried 1 of the lowest paths, and a lower one may exist. Moves between sites and conformers are taken to be faster than the step. One calculator jumped between all these structures, which is the likely cause of any warning on its trajectory's energy.", "known_errors": ["Against 15 barriers of small molecules on Ru, Rh, Ir and NiAl, derived from measurements (three are those of functionals that match molecular beams, one of them RPBE), the mean absolute error was 0.41 eV (46% of the mean size) in rev-vdW-DF2, 0.50 (55%) in r²SCAN+rVV10, 0.35 (39%) in optB88-vdW and 0.16 (18%) in RPBE. On average rev-vdW-DF2 put the 7 from the gas 0.56 eV (77%) too low, the 5 splittings on the surface 0.29 eV (31%) too low and the 3 recombinations 0.28 eV (22%) too high. In rev-vdW-DF2, 29 differences between them of over 0.2 eV (0.87 on average) were 58% off, and 86% had the right sign. So rev-vdW-DF2 missed our pass mark (0.2 eV and 25%, with differences under 50% off and 85% right in sign). RPBE met it. Trends between faces are barely tested. No measured case had a halogen, a precursor or a large ligand, or was on Mo or a silicide.", "In all 26 whole reactions that were checked against tabulated enthalpies (of metal halides, carbonyls and RuO₄), all four methods put the way from the gaseous precursor to the film too far uphill, by a mean 1.6 to 1.9 eV a molecule (47% to 57% of the mean size). Their spread doesn't show this error, and how it's shared among the steps is unknown.", "A random 162 steps were searched again on PET-MAD alone, about three times as hard and from another seed. In rev-vdW-DF2 its top was over 0.1 eV lower (about 14% of a typical barrier) in 24, and that much higher in 11. Only 10 of the lower ones were converged saddles that lead to the products, and those were at most 0.5 eV lower.", "As a test of the program alone, VASP made r²SCAN+rVV10 single points on the same structures for 1099 steps of smaller fragments without spin. Its barriers differed from our DFT code's by a mean 0.004 eV (0.6% of their mean size), and by at most 0.03."], "outcome": "The top is a saddle that was converged on DFT's forces, with a negative curvature along its mode. DFT relaxations from its two sides gave the structures before and after it. Those could stop at 0.05 eV/Å, so either may be a shelf and no true minimum.", "top_above_the_reactants_eV": {"rev-vdW-DF2": 0.18, "r²SCAN+rVV10": 0.17, "optB88-vdW": 0.17, "RPBE": 0.2, "range": "0.03 eV, 17% of their mean size (0.01 eV without RPBE)"}, "reaction_energy_eV": {"rev-vdW-DF2": -1.35, "r²SCAN+rVV10": -1.44, "optB88-vdW": -1.34, "RPBE": -1.46, "range": "0.12 eV, 9% of their mean size (0.10 eV without RPBE)", "signs": "agree"}, "rates": {"about": "By transition-state theory, at kT/h over the highest in free energy of the top and the two sides, with no tunnelling, diffusion or count of equivalent paths. Where two fragments meet, a constant is per site, and is to be multiplied by both coverages. The adsorbate's atoms vibrate harmonically on a rigid slab, with imaginary modes and those under 50 cm⁻¹ raised to that, which understates the entropy of what is loosely bound.", "°C": [200, 300, 400], "forward": {"rev-vdW-DF2_zero_point_change_to_the_top_eV": -0.01, "rev-vdW-DF2_prefactor_over_the_top_at_300_°C_per_s": "2.2e+12", "log10_rate_constant_per_s": {"rev-vdW-DF2": [10.5, 10.8, 11.0], "r²SCAN+rVV10": [10.6, 10.9, 11.1], "optB88-vdW": [10.6, 10.9, 11.1], "RPBE": [10.3, 10.6, 10.9], "range": [0.3, 0.3, 0.2], "range_without_RPBE": [0.1, 0.1, 0.1]}}, "backward": {"rev-vdW-DF2_zero_point_change_to_the_top_eV": -0.01, "rev-vdW-DF2_prefactor_over_the_top_at_300_°C_per_s": "2.2e+12", "log10_rate_constant_per_s": {"rev-vdW-DF2": [-3.9, -1.0, 1.0], "r²SCAN+rVV10": [-4.7, -1.7, 0.4], "optB88-vdW": [-3.7, -0.9, 1.1], "RPBE": [-5.3, -2.2, 0.0], "range": [1.6, 1.3, 1.1], "range_without_RPBE": [1.0, 0.8, 0.7]}}}, "in_rev-vdW-DF2": {"apart": {"TaNBr4*": "Ta to 1 N and 2 Ta; Br to 1 Ta (×3); N to 2 Ta", "TaNBr3*": "Ta to 1 N and 2 Ta; Br to 1 Ta (×2); N to 2 Ta", "Br*": "Br to 2 Ta"}, "along_the_path": {"before": {"eV_against_the_top_on_the_structures_mesh": -0.2, "parting_Ta1–Br2_Å": 2.71, "bonded": "Ta to 1 N and 2 Ta; Br to 1 Ta (×3); N to 2 Ta"}, "top": {"eV_against_the_top_on_the_structures_mesh": 0.0, "parting_Ta1–Br2_Å": 3.39, "bonded": "Ta to 1 N and 3 Ta; Br to 2 Ta; Br to 1 Ta (×2); N to 2 Ta"}, "after": {"eV_against_the_top_on_the_structures_mesh": -0.81, "parting_Ta1–Br2_Å": 5.02, "bonded": "Ta to 1 N and 3 Ta; Br to 2 Ta; Br to 1 Ta (×2); N to 2 Ta"}}, "at_the_top": {"bonds_to_the_slab_Å": {"Ta1–N(s)": [2.02], "Ta1–Ta(s)": [2.8, 2.93, 3.56], "Br2–Ta(s)": [2.65, 3.2], "Br3–Ta(s)": [2.71], "Br4–Ta(s)": [2.55], "N6–Ta(s)": [2.12, 2.14]}, "own_bonds_Å": {"Ta1–Br3": 2.79, "Ta1–Br4": 3.21, "Ta1–Br5": 2.49, "Ta1–N6": 1.89}, "bader_charge_e": -1.66, "bader_charges_e": {"Ta1": 1.91, "Br2": -0.54, "Br3": -0.54, "Br4": -0.54, "Br5": -0.53, "N6": -1.42}, "work_function_eV": {"clean": 4.28, "with_it": 5.21}, "d_band_centre_of_the_bonded_atoms_when_clean_eV": 0.89, "largest_move_of_a_slab_atom_Å": 0.2, "wavenumbers_cm-1": "43i 36 42 51 64 69 71 89 101 117 138 159 160 174 253 367 483 713", "structure_Å": "Ta1 0.00 0.00 1.53; Br2 -2.98 1.59 1.77; Br3 2.12 -1.78 1.93; Br4 2.59 1.88 1.67; Br5 -0.01 0.42 3.99; N6 -1.21 -1.14 0.63; Ta(s) -0.70 -2.22 -1.16; Ta(s) 1.24 0.38 -0.95; Ta(s) -2.10 0.44 -0.46; N(s) -0.29 1.40 0.10; Ta(s) -4.18 2.97 -0.86; Ta(s) 3.33 -2.18 -0.47; Ta(s) 3.41 2.99 -0.47"}}, "run_times": ["a search for a fragment's poses with the learned potential PET-MAD (102 atoms): 802 s on 16 vCPUs (AMD EPYC).", "a search for a step's saddles with the learned potential PET-MAD (102 atoms): 1,476 s on 16 vCPUs (Intel Xeon).", "rev-vdW-DF2 search for a saddle and its ends in our DFT code, with the learned potential PET-MAD choosing the steps (102 atoms): 943 s on 16 vCPUs (Intel Xeon).", "rev-vdW-DF2 relaxation of a slab in our DFT code (96 atoms): 72 s on 16 vCPUs (AMD EPYC).", "rev-vdW-DF2 single point on a slab in our DFT code, with a search for lower electronic states, 3 runs (96 to 102 atoms): 88 to 674 s each on 16 vCPUs (AMD EPYC, Intel Xeon).", "r²SCAN+rVV10 single point on a slab in our DFT code, with a search for lower electronic states, 2 runs (96 to 102 atoms): 280 to 368 s each on 16 vCPUs (AMD EPYC, Intel Xeon).", "optB88-vdW single point on a slab in our DFT code, with a search for lower electronic states, 2 runs (96 to 102 atoms): 124 to 127 s each on 16 vCPUs (AMD EPYC, Intel Xeon).", "RPBE single point on a slab in our DFT code, with a search for lower electronic states, 2 runs (96 to 102 atoms): 101 to 103 s each on 16 vCPUs (Intel Xeon).", "searches for saddles and their ends with a learned potential, and not DFT (102 atoms): 11 s on one shared H100.", "rev-vdW-DF2 force constants of an adsorbate by finite differences in our DFT code (102 atoms): 1,086 s on 16 vCPUs (AMD EPYC)."]}